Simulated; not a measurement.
{"formula": "LiTaO3", "space_group": "P2_13", "property": "Seebeck coefficient against doping and temperature", "of": {"carriers": "electrons"}, "method": {"name": "Boltzmann equation at a constant relaxation time, on HSE06's bands with spin–orbit coupling, as our own script fitted them to its levels and r²SCAN's", "program": "The DFT code and BoltzTraP2 26.3.1", "known_error": "In our only tests with gaps over 1 eV in r²SCAN, on three oxides and TiCoSb, whose gaps reach 2.2 eV, it fell short of all 14 measured coefficients, typically by a third."}, "notes": ["BoltzTraP2 interpolated the bands from 116 k-points that symmetry leaves distinct, and misses further points near the edges by about 2 meV.", "Each mass is that of one parabolic band with as many electrons and the same conductivity or Seebeck coefficient.", "While one sign of carrier conducts, the coefficient depends on how the relaxation time changes with energy, and not on its length. The second set of values has scattering in proportion to the density of states, which in doped crystals missed measurements by more, nearly always falling short, and sometimes had the wrong sign.", "Doping only moves the Fermi level in the static crystal's bands, which is crude at 10²¹ per cm³. Phonon drag and polarons are left out, and whether the crystal can be so doped or so heated isn't calculated.", "The remaining notes are on the crystal's structure and ground state.", "In a wide-gap oxide of Ti, V, Nb, Ta, Mo or W, the gap in r²SCAN is typically 0 to 15% below the measured edge of absorption, by our tests."], "caution": "Some of these results are doubtful; see the notes after them.", "structure": {"cell": {"a": 5.975}, "sites": [["Li", "4a", 0.3757, 0.3757, 0.3757], ["Ta", "4a", 0.084, 0.084, 0.084], ["O", "12b", 0.0061, 0.2781, 0.3512]], "relaxed_in": "r²SCAN", "starting_structure": "a calculated one from the Alexandria database"}, "values": {"net_doping_per_cm3": [1e+18, 1e+19, 1e+20, 1e+21], "seebeck_coefficient_microvolt_per_K": {"300 K": [-701, -503, -307, -129], "600 K": [-784, -586, -388, -196], "900 K": [-827, -628, -430, -235]}, "seebeck_coefficient_with_scattering_by_density_of_states_microvolt_per_K": {"300 K": [-662, -464, -268, -96], "600 K": [-741, -543, -345, -156], "900 K": [-788, -590, -392, -199]}, "conductivity_over_relaxation_time_1e18_per_ohm_m_s": {"300 K": [0.01, 0.1, 1.0, 10], "600 K": [0.01, 0.1, 1.0, 9.8], "900 K": [0.0092, 0.092, 0.92, 9.0]}, "fermi_level_above_the_conduction_band_bottom_eV": {"300 K": [-0.15, -0.09, -0.03, 0.06], "600 K": [-0.35, -0.23, -0.11, 0.03], "900 K": [-0.57, -0.39, -0.21, -0.02]}, "conductivity_mass_in_electron_masses": {"300 K": [2.7, 2.7, 2.7, 2.7], "600 K": [2.8, 2.8, 2.8, 2.9], "900 K": [3.1, 3.1, 3.1, 3.1]}, "seebeck_mass_in_electron_masses": {"300 K": [5.0, 5.0, 5.0, 5.0], "600 K": [4.8, 4.8, 4.8, 4.7], "900 K": [4.4, 4.4, 4.4, 4.3]}, "highest_power_factor_over_relaxation_time_1e10_W_per_m_K2_s": {"300 K": 17, "600 K": 38, "900 K": 49}, "doping_at_that_power_factor_per_cm3": {"300 K": 9e+20, "600 K": 1e+21, "900 K": 1e+21}, "seebeck_coefficient_at_that_power_factor_microvolt_per_K": {"300 K": -134, "600 K": -196, "900 K": -235}, "gap_of_these_bands_eV": 5.1}, "ground_state": {"method": "r²SCAN", "program": "dft", "energy_above_hull_meV_per_atom": 48, "magnetic_order": "none"}, "notes_on_the_results": {"notes": ["The bands are r²SCAN's, corrected by a fit to HSE06's own levels at 34 k-points. Near the edges the fit misses a point that is left out of it by about 3 meV, on average.", "The bands have a gap of 5.10 eV, against a gap of 4.03 eV in r²SCAN with spin–orbit coupling.", "Within 0.3 eV of their bottom, the conduction bands have minima at a point near k = (0.18, 0, 0.07) (one valley, in one spin–orbit branch), at a point near k = (0.13, 0, 0) (one valley, in one spin–orbit branch, 0.01 eV higher), at Γ (one valley, shared by 2 bands, 0.04 eV higher) and at X (3 valleys, in one spin–orbit branch, 0.18 eV higher). Here k is in the reciprocal axes of the conventional cell. Valleys with a barrier of under 15 meV between them count as one. Where the coupling parts the spins, a valley that is named for a point may lie beside it.", "The highest power factor is sought among the dopings of 10¹⁷ to 10²¹ per cm³ that give the coefficient the carriers' own sign, and leave the Fermi level within 0.5 eV of the gap. At 600 and 900 K it is still rising at one of those limits.", "The remaining notes are on the crystal's structure and ground state.", "The crystal lies 48 meV per atom above another structure of this formula, a measured one (COD 2101846) in space group R3c."]}, "run_times": {"this_property": ["r²SCAN+SOC single point with band energies, 7 runs (20 atoms, 54 k-points): from 9 s (bands at 22 k-points) to 40 s (bands at 61 k-points) on 16 vCPUs, summing to 2.1 min.", "Gaussian-process model of a hybrid's correction to the bands, 3 runs: 1 to 2 s each on 4 vCPUs (AMD EPYC), summing to 4 s.", "HSE06+SOC single point with band energies, 3 runs (20 atoms, 3×3×3 k-mesh, light settings): from 2.8 min (bands at 9 k-points) to 5.0 min (bands at 12 k-points) on 16 vCPUs (Intel Xeon), summing to 12 min.", "BoltzTraP2, band interpolation and Boltzmann transport (20 atoms, 32 bands, 116 irreducible k-points): 7 s on 4 vCPUs (AMD EPYC).", "BoltzTraP2, band interpolation and search for valleys (20 atoms, 32 bands, 116 irreducible k-points): 3 s on 4 vCPUs (AMD EPYC).", "Together these used 3.9 vCPU-hours."]}}